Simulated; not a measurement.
{"material": "amorphous SiO₂/largely crystalline HfO₂ with an oxide layer of 75% Te and 25% La", "family": "dipole layers between amorphous silica and largely crystalline hafnia", "design": {"dopant": "Te", "codopant": "La", "share": 25}, "added_cations_1e14_per_cm2": {"La": 1.81, "Te": 5.44}, "method": "Learned potentials made this structure. NEP89 quenched the two films, and PET-MAD relaxed them, and then, with every mass set to 25 u, melted the middle of the stack at 5000 K, held it at 3200 K for 4.5 ps, cooled it to 1400 K in 9 ps and then to 100 K, and relaxed it. r²SCAN at 500 eV (PAW, Γ point, dipole correction) then relaxed it for up to 12 steps, towards 0.12 eV/Å. Atoms tagged 0 stayed where the potentials put them, and those tagged 2 moved as one body. The undoped stacks' and crystalline oxides' values were calculated beforehand in the DFT code, with the same PAW files. A threshold shift is the vacuum step of a blank, which is the same stack with a layer of HfO₂, less this stack's.", "check_against_measurements": "This method missed its check: for six elements, differences between mean shifts were 0.32 V off, where 0.25 was allowed and predicting no change gives 0.44. That supports a large change's direction, and not its size. The other quantities are unchecked. No measured shift was compared for Te.", "limits": "There is no silicon channel, gate metal or fixed charge, and the layer was put at the interface by hand. The potentials have no explicit long-range electrostatics. PET-MAD's energies favour large dipoles more than r²SCAN's do, so it probably exaggerates differences between layers. The slab's free faces can set its gap. The melt's height is fixed by an assumed volume for each oxide, which the added thickness mostly repeats.", "note": "This is one small glass. Its step scatters from glass to glass by 0.6 to 1.2 V, depending on the layer, so only the mean of many is a prediction. A state's shares are as the DFT code divides it among the atoms, and another division would give other shares.", "zero_of_the_shifts": "The blank only adds HfO₂ to HfO₂, which should shift nothing, yet its vacuum step lies 0.26 ± 0.05 V from that of the stack with no layer, for an unknown cause. So the zero of these shifts is unsure by about that much, and those from the blank were mostly more negative than the measured ones.", "threshold_shift_of_all_cells_V": {"mean": -0.716, "standard_error": 0.081, "cells": 128, "mean_from_the_stack_with_no_layer": -0.451}, "r2SCAN": {"vacuum_step_hafnia_less_silica_eV": -1.046, "slab_gap_eV": 3.528, "highest_filled_state_shares": {"O": 0.85, "Si": 0.0, "Hf": 0.04, "Te": 0.1, "La": 0.01}, "lowest_empty_state_shares": {"O": 0.49, "Si": 0.0, "Hf": 0.15, "Te": 0.35, "La": 0.0}, "threshold_shift_V": -0.86, "largest_force_left_eV_per_angstrom": 0.585, "dopants": {"La": {"effective_coordination_number": 5.1, "oxygen_bond_angstrom": 2.405, "share_of_its_oxygens_on_Si": 0.4, "share_of_its_oxygens_on_Hf": 0.5}, "Te": {"effective_coordination_number": 3.12, "oxygen_bond_angstrom": 1.908, "share_of_its_oxygens_on_Si": 0.22, "share_of_its_oxygens_on_Hf": 0.61}}, "Si_O_Si_bridges": 42, "oxygens_on_one_Si": 12, "O_O_bonds": 0}, "structure_from_the_learned_potentials": {"cell_angstrom": [10.5, 10.5, 30.0], "elements": "O O O O O Si O Si O O O O Si O Si O Si O Si O O O O Si O Si Si Si O Si O O O Si O Si Si O Si Si O O Si O O Si O Si O O O O O O O Si Si O O O O Si O O O O O O Si O O Si O Hf O O O O Hf Hf O O Hf O O Hf O O Hf O Hf O O O O O Hf O Hf O O O O O O O Hf O O O Hf Hf Hf O O Hf O Hf Hf O O O Hf Hf Hf O O O O O O Hf Hf Hf O O Hf O O O O O O Hf O O O O O Te Te O La Te O O Te O O Te La O O Te O O O", "tags": "00010111010101100110000000010110111000000010110111001100010111111011110112222121121122112121222212112222122121122112121222111122211211121111121211111111111111111111111", "positions_angstrom": [[1.98, 3.914, 7.978], [7.871, 2.614, 8.096], [5.545, 5.747, 6.6], [5.033, 8.043, 10.331], [4.013, 0.08, 6.02], [1.539, 1.677, 11.894], [3.538, 4.918, 10.551], [8.532, 6.388, 12.732], [9.98, 6.447, 5.218], [7.87, 7.772, 13.184], [4.756, 4.007, 8.368], [5.763, 0.688, 11.306], [0.583, 4.335, 8.708], [7.164, 9.52, 9.968], [3.569, 8.326, 10.948], [0.914, 9.46, 8.957], [7.845, 2.907, 6.481], [0.78, 3.065, 12.082], [2.004, 0.013, 9.537], [8.814, 4.104, 5.96], [8.344, 1.584, 5.645], [6.611, 7.559, 8.277], [1.002, 4.284, 5.564], [5.262, 9.753, 6.636], [1.362, 9.98, 6.444], [8.335, 0.04, 6.168], [10.143, 5.045, 6.058], [8.176, 9.243, 13.812], [5.351, 8.254, 6.012], [7.585, 5.132, 10.936], [9.67, 5.929, 13.743], [2.798, 0.661, 8.271], [9.192, 5.385, 17.029], [7.31, 0.211, 11.061], [3.193, 1.754, 11.78], [9.176, 7.733, 5.856], [5.084, 4.227, 6.798], [10.095, 8.07, 7.153], [2.203, 3.553, 6.39], [0.196, 9.522, 7.509], [6.27, 3.27, 6.23], [4.989, 9.603, 8.223], [4.785, 1.895, 11.831], [9.394, 0.018, 7.423], [8.351, 1.308, 10.392], [4.904, 4.351, 9.941], [2.123, 1.965, 6.085], [2.184, 5.751, 10.874], [7.857, 10.28, 12.565], [6.197, 5.339, 10.156], [6.756, 10.362, 6.507], [8.835, 9.25, 5.239], [2.493, 7.26, 10.375], [3.741, 8.236, 12.551], [10.26, 2.956, 8.88], [2.582, 0.539, 6.672], [6.294, 7.138, 6.73], [3.068, 9.775, 10.486], [7.734, 7.048, 6.049], [1.915, 5.857, 12.483], [8.616, 6.411, 11.065], [8.674, 4.833, 18.432], [7.487, 5.046, 12.609], [7.668, 5.838, 19.166], [1.18, 1.061, 10.423], [10.331, 5.324, 7.661], [5.297, 3.103, 10.897], [0.931, 5.131, 10.068], [8.756, 2.594, 9.445], [8.38, 3.832, 10.433], [3.7, 4.014, 5.982], [5.963, 8.715, 9.213], [6.305, 3.636, 16.402], [1.81, 7.368, 23.254], [5.307, 0.685, 24.782], [0.059, 0.999, 22.956], [5.306, 3.492, 24.72], [1.976, 2.109, 21.113], [8.81, 2.118, 23.249], [3.665, 4.42, 20.8], [5.024, 2.332, 21.154], [1.807, 0.686, 24.777], [3.419, 8.48, 20.412], [3.348, 3.432, 19.153], [5.311, 8.745, 24.728], [5.31, 7.369, 23.258], [6.506, 7.71, 17.605], [3.821, 8.371, 18.458], [3.56, 10.034, 24.353], [3.625, 6.271, 19.83], [0.061, 10.036, 24.352], [7.059, 9.201, 15.089], [3.559, 1.0, 22.962], [8.81, 5.933, 24.779], [5.305, 5.932, 24.782], [7.063, 8.777, 22.777], [5.827, 6.478, 19.336], [0.059, 6.252, 22.96], [1.124, 10.088, 14.75], [5.417, 1.208, 16.076], [1.808, 5.932, 24.775], [3.559, 6.252, 22.959], [1.806, 3.492, 24.714], [7.059, 6.253, 22.966], [2.884, 1.164, 18.015], [3.553, 3.522, 22.764], [0.057, 4.781, 24.344], [5.408, 7.749, 20.984], [0.059, 8.772, 22.774], [8.833, 2.538, 21.138], [0.166, 2.939, 20.473], [3.555, 4.782, 24.346], [5.308, 2.118, 23.253], [0.196, 1.552, 19.028], [4.741, 5.464, 17.647], [7.061, 10.035, 24.358], [8.234, 2.225, 15.044], [1.808, 2.117, 23.246], [6.461, 9.769, 20.979], [1.812, 8.743, 24.723], [8.808, 3.494, 24.718], [0.054, 3.523, 22.761], [4.552, 3.383, 17.437], [3.202, 6.785, 17.52], [1.225, 0.018, 18.137], [9.483, 7.3, 20.882], [7.057, 3.526, 22.767], [7.059, 1.003, 22.968], [8.811, 8.744, 24.731], [9.628, 9.4, 14.47], [3.082, 0.258, 14.823], [7.057, 4.783, 24.351], [6.862, 2.762, 20.235], [3.486, 1.32, 19.906], [1.581, 4.706, 20.858], [8.814, 0.686, 24.779], [0.682, 6.27, 20.092], [7.245, 0.82, 20.204], [5.59, 2.183, 18.644], [0.527, 3.868, 15.214], [1.329, 6.528, 18.244], [3.568, 8.776, 22.772], [1.185, 9.154, 16.584], [8.81, 7.372, 23.259], [10.296, 8.94, 18.747], [0.791, 1.195, 16.195], [8.003, 3.337, 18.502], [5.102, 2.005, 13.447], [5.663, 4.715, 20.334], [2.946, 6.886, 13.839], [1.262, 3.004, 16.683], [4.456, 7.832, 15.74], [0.038, 6.934, 15.994], [6.297, 7.455, 15.807], [2.227, 6.3, 15.767], [1.56, 8.151, 14.061], [9.418, 9.141, 20.364], [1.764, 7.579, 21.162], [2.182, 10.08, 19.91], [7.291, 2.05, 16.654], [9.606, 3.443, 13.526], [7.626, 8.717, 19.779], [4.627, 10.21, 20.493], [4.887, 0.355, 14.484], [9.976, 4.64, 19.462], [3.049, 3.228, 16.104], [1.013, 0.704, 13.081]]}, "structure_after_r2SCAN": {"cell_angstrom": [10.5, 10.5, 30.0], "elements": "O O O O O Si O Si O O O O Si O Si O Si O Si O O O O Si O Si Si Si O Si O O O Si O Si Si O Si Si O O Si O O Si O Si O O O O O O O Si Si O O O O Si O O O O O O Si O O Si O Hf O O O O Hf Hf O O Hf O O Hf O O Hf O Hf O O O O O Hf O Hf O O O O O O O Hf O O O Hf Hf Hf O O Hf O Hf Hf O O O Hf Hf Hf O O O O O O Hf Hf Hf O O Hf O O O O O O Hf O O O O O Te Te O La Te O O Te O O Te La O O Te O O O", "tags": "00010111010101100110000000010110111000000010110111001100010111111011110112222121121122112121222212112222122121122112121222111122211211121111121211111111111111111111111", "positions_angstrom": [[1.98, 3.914, 7.978], [7.871, 2.614, 8.096], [5.545, 5.747, 6.6], [4.97, 8.031, 10.245], [4.013, 0.08, 6.02], [1.535, 1.809, 11.77], [3.535, 5.036, 10.456], [8.502, 6.454, 12.584], [9.98, 6.447, 5.218], [7.781, 7.784, 13.114], [4.756, 4.007, 8.368], [5.743, 0.785, 11.168], [0.583, 4.335, 8.708], [7.144, 9.538, 9.948], [3.552, 8.381, 10.919], [0.914, 9.46, 8.957], [7.845, 2.907, 6.481], [0.753, 3.188, 11.945], [1.988, 0.034, 9.524], [8.814, 4.104, 5.96], [8.344, 1.584, 5.645], [6.611, 7.559, 8.277], [1.002, 4.284, 5.564], [5.262, 9.753, 6.636], [1.362, 9.98, 6.444], [8.335, 0.04, 6.168], [10.143, 5.045, 6.058], [8.175, 9.261, 13.703], [5.351, 8.254, 6.012], [7.568, 5.195, 10.845], [9.708, 6.018, 13.517], [2.798, 0.661, 8.271], [8.779, 6.065, 16.708], [7.279, 0.256, 11.004], [3.182, 1.892, 11.658], [9.176, 7.733, 5.856], [5.084, 4.227, 6.798], [10.095, 8.07, 7.153], [2.203, 3.553, 6.39], [0.196, 9.522, 7.509], [6.27, 3.27, 6.23], [4.989, 9.603, 8.223], [4.775, 1.974, 11.748], [9.394, 0.018, 7.423], [8.35, 1.347, 10.386], [4.896, 4.424, 9.911], [2.123, 1.965, 6.085], [2.166, 5.796, 10.865], [7.774, 10.303, 12.505], [6.189, 5.403, 10.063], [6.756, 10.362, 6.507], [8.835, 9.25, 5.239], [2.407, 7.341, 10.436], [3.865, 8.321, 12.496], [10.26, 2.956, 8.88], [2.582, 0.539, 6.672], [6.294, 7.138, 6.73], [3.043, 9.84, 10.511], [7.734, 7.048, 6.049], [2.013, 5.826, 12.499], [8.565, 6.498, 10.924], [8.564, 5.32, 18.114], [7.476, 5.108, 12.511], [7.758, 6.29, 19.126], [1.171, 1.14, 10.331], [10.331, 5.324, 7.661], [5.308, 3.234, 10.92], [0.924, 5.17, 10.046], [8.753, 2.62, 9.435], [8.368, 3.889, 10.373], [3.7, 4.014, 5.982], [5.961, 8.718, 9.199], [6.186, 3.629, 15.812], [1.831, 7.854, 22.849], [5.328, 1.17, 24.377], [0.08, 1.484, 22.55], [5.327, 3.978, 24.314], [2.072, 2.761, 20.708], [8.832, 2.603, 22.844], [3.466, 4.87, 20.387], [5.065, 2.69, 20.795], [1.828, 1.171, 24.372], [3.39, 8.983, 20.071], [3.306, 3.918, 18.704], [5.332, 9.231, 24.323], [5.332, 7.855, 22.853], [6.232, 8.25, 17.573], [3.075, 9.066, 18.064], [3.582, 10.519, 23.948], [3.667, 6.843, 19.338], [0.082, 10.521, 23.946], [7.15, 9.263, 15.033], [3.58, 1.485, 22.556], [8.831, 6.418, 24.374], [5.326, 6.417, 24.376], [7.085, 9.263, 22.371], [5.888, 6.862, 19.141], [0.08, 6.737, 22.554], [1.155, 10.151, 14.533], [5.572, 0.985, 15.838], [1.829, 6.417, 24.37], [3.58, 6.738, 22.554], [1.827, 3.978, 24.309], [7.08, 6.738, 22.561], [2.911, 1.464, 17.692], [3.574, 4.007, 22.359], [0.078, 5.267, 23.939], [5.437, 8.221, 20.619], [0.08, 9.258, 22.368], [8.864, 3.046, 20.721], [0.184, 3.346, 19.995], [3.576, 5.268, 23.94], [5.329, 2.603, 22.847], [0.275, 1.726, 18.788], [4.89, 5.971, 17.261], [7.082, 10.521, 23.952], [8.175, 2.052, 14.697], [1.829, 2.602, 22.841], [6.533, 10.278, 20.517], [1.834, 9.229, 24.318], [8.829, 3.979, 24.313], [0.075, 4.009, 22.356], [4.617, 3.912, 17.057], [3.133, 7.27, 17.266], [1.44, 0.12, 17.897], [9.353, 7.845, 20.698], [7.078, 4.012, 22.361], [7.081, 1.488, 22.563], [8.832, 9.23, 24.326], [9.68, 9.358, 14.233], [3.126, 0.265, 14.679], [7.079, 5.268, 23.945], [6.86, 3.275, 19.888], [3.58, 1.786, 19.537], [1.488, 5.274, 20.397], [8.835, 1.172, 24.374], [0.492, 6.824, 19.67], [7.263, 1.359, 19.789], [5.468, 2.644, 18.288], [0.403, 4.041, 15.227], [1.272, 6.811, 17.864], [3.589, 9.261, 22.367], [1.032, 9.268, 16.343], [8.832, 7.857, 22.854], [10.61, 9.062, 18.762], [0.88, 1.33, 15.97], [7.792, 3.9, 18.125], [5.07, 1.991, 13.351], [5.528, 5.096, 20.016], [3.072, 6.94, 13.742], [1.398, 3.091, 16.525], [4.463, 8.183, 15.559], [0.044, 7.038, 15.631], [6.251, 7.654, 15.825], [2.338, 6.416, 15.568], [1.683, 8.227, 13.871], [9.536, 9.675, 20.15], [1.769, 7.979, 20.756], [2.23, 10.645, 19.866], [7.176, 2.111, 16.273], [9.627, 3.528, 13.447], [7.822, 9.352, 19.356], [4.736, 10.599, 19.86], [4.89, 0.275, 14.245], [9.997, 5.011, 18.905], [3.099, 3.487, 15.801], [0.994, 0.853, 12.96]]}, "run_times": ["melt and quench of 2 cells with the learned potential PET-MAD, 64 runs (167 atoms): 2,096 to 5,328 s each on 4 vCPUs (AMD EPYC, Intel Xeon).", "r²SCAN relaxation, 128 runs (167 atoms): 142 to 1,165 s each on 16 vCPUs (AMD EPYC, Intel Xeon).", "HSE06 single point, 4 runs (167 atoms): 651 to 1,505 s each on 16 vCPUs (AMD EPYC, Intel Xeon)."]}